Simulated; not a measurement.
{"property": "capture of carriers at a defect's level", "host": "β-Si₃N₄", "formula": "Si3N4", "space_group": "P6_3/m", "defect": "Al on a site of Si next to B on a site of Si", "symbol": "Al_Si–B_Si", "level": "(-1/-2)", "series": ["Capture at the levels of Al_Si–B_Si in β-Si₃N₄", "Capture at the (-1/-2) level of Al_Si in β-Si₃N₄, alone and with a neighbouring defect", "Capture at the (-1/-2) level of B_Si in β-Si₃N₄, alone and with a neighbouring defect"], "method": "Every value is calculated by DFT, and not measured, in our plane-wave PAW DFT code. Each is under its method's name: the screened hybrid HSE06; DD-r²SCAN, which is r²SCAN with a share of 1/ε∞ = 0.248 of unscreened exact exchange; the middle-range hybrid HISS; or plain r²SCAN, whose gap is too narrow. The cell has 168 sites, on r²SCAN's lattice, with one mean-value k-point and smooth cutoffs centred on 480 eV (HSE06 and HISS) and 510 eV (DD-r²SCAN and r²SCAN). Each charge's start came from a search of many sites, shapes and spins in r²SCAN and HSE06, on an earlier build. HSE06 relaxed those starts. To find two states that a downhill path joins, one charge's structure is then given the other charge and relaxed. Each method relaxed both states at those spins, and followed each along the line through the minima, with closed shells kept unpolarised. Lower electronic states were searched for at both minima's structures, and not at the other points. The points take a looser SCF tolerance than the default, which moved a test's energy by under 0.2 meV. Where the carrier leaves its orbital on the defect, the difference of the two curves is extended as a straight line. Levels have Kumagai and Oba's correction (Phys. Rev. B 89, 195205), and count from that method's own band edges. The ions beyond the cell are added, as a second vibration that a point charge displaces, to the relaxation energies, Huang–Rhys factors, light, barriers and cross-sections. Cross-sections follow Alkauskas, Yan and Van de Walle (Phys. Rev. B 90, 075202), on each method's anharmonic curves. All take HSE06's electron–phonon coupling with the bands within 26 meV of the edge, uncorrected for the cell's charge, and a point charge's Sommerfeld factor at HSE06's harmonic mean mass. That analysis is by our own code. There is no spin–orbit coupling, dispersion term, vibrational entropy or narrowing of the gap by vibrations.", "lab_check": {"result": "This kind missed most of the marks that were set before it was compared with measurements. Only its levels passed. The figures are HSE06's, mostly for Si, Ge and GaN, and no gate oxide or silicon nitride was checked.", "levels": "Passed in HSE06 and DD-r²SCAN, and missed in the other two. 55 of 57 were found, and missed by 0.13 eV on average (10% of the gap), and by up to 0.67. DD-r²SCAN's missed by 0.13, HISS's by 0.18 and r²SCAN's by 0.28. Differences within a host missed by 0.14 eV, which is 90% of their mean size, though those over 0.2 eV had the right sign in 93% of pairs. The only three in oxides (Ga₂O₃ and ZnO) were all about 0.4 eV too shallow (34 to 71% of their depth). HSE06's gaps of GaN and AlN are 8% too narrow, and the other hybrids' 5 to 16% too wide. Oxides' gaps may be further off.", "relaxation_energies": "Missed. 20 were too large by 0.17 eV on average (53% of the measured mean), as an offset and not a factor, and the other hybrids' were larger still. In GaN about 0.07 eV of that comes from how the measured ones are defined. Changes within a host were good to 28%, and those over 0.1 eV had the right sign in 96% of pairs. Ten phonon energies were 37% too low, largely as they leave out the ions beyond the cell.", "light": "Missed. All 16 energies were too low, by 0.45 eV on average (17%; DD-r²SCAN's missed by 12% and HISS's by 11%) and by up to 1.3 in ZnO, though changes over 0.2 eV within a host all had the right sign. Ten widths in GaN were within 11% on average, but their order was unreliable.", "cross_sections": "Missed badly. 30 of 44 got a value. The 16 that release under three times their relaxation energy were off by a median factor of 10, and by up to 10⁵. The other 14 were off by a median factor of about 6,000, and by up to 10¹⁰ or more, nearly all too low, as were all 7 at attractive centres.", "barriers": "Missed. The cross-sections' own had a value for only 11, which missed by 0.02 eV on average, or as much as their size. Of the 16 classical barriers on the curves, 8 were under 0.1 eV, and the rest were 0.12 to 2.3 eV. So a high barrier or a small cross-section here doesn't show that the real capture is slow."}, "known_error": "A random sample, of 69 levels of 25 defects, was repeated in HSE06 in a cell about twice as large, at one k-point. In gaps over 2 eV the levels moved by 0.3% of the gap on average, the relaxation energies by 1.5% of their mean and the barriers by 5% of theirs. In narrower gaps those were 1.3%, 7% and 27%, the last mostly in a few cases. Cross-sections typically moved under twofold, but at worst by over 10⁵ (in Ge). By the later, fuller set of those repeats, about one in nine distances between the minima, and one in seven Huang–Rhys factors, moved by 10% or more. Searching 26 crossings in all coordinates changed their barriers by about 20% of their mean, and lowered 5 by over 0.1 eV. In a small cell, VASP's HSE06 repeated 172 sums of the two relaxation energies to 0.3% of their mean in the wider gaps, and to 0.5% in the narrower. In one more it ended in another electronic state, and was 55% higher. A barrier that rests on an extended curve is rough. Searching 61 defects again, with three times the random moves, found a lower state at 7 of their 183 stable charges (4%).", "definitions": "Q is the mass-weighted distance along the straight line from the higher charge's minimum (x = 0) to the lower's (x = 1). A charge's relaxation energy is its energy at the other's structure above its own minimum. Its phonon energy is from the cell's curvature along Q about that minimum, and its Huang–Rhys factor counts the phonons in its relaxation. A barrier on the curves is the least classical energy at which the two states meet, with the carrier at its band's edge. Tunnelling or a crossing off the line can make a real activation energy far lower, and a repulsive centre's field adds to it. Marcus's is (released − λ)²/4λ, for the mean relaxation energy λ, where the two are within twofold. A capture is inverted if it releases more than the final charge's relaxation energy. Light's energies are vertical ones, between the level and that band's edge. They're given where they lie in the gap and both charges keep the carrier on the defect, and don't show that it glows. A width is at half height, for a Gaussian. It takes one vibration along the line for all those in the cell, and so is narrower than they would give wherever soft and stiff ones both take part. A cross-section is for direct capture by many phonons alone, into one final structure, and is the coefficient over √(3kT/m), with the density-of-states mass. It leaves out capture through excited or hydrogen-like states, other vibrations, Auger capture and light, so a real one can be far larger. The carrier is taken to be in its band, though many oxides trap holes by themselves. A host's atom between the sites, with an empty site beside it, has sometimes just swung aside by about 1 Å, with its bonds whole. A small v is a vacancy.", "notes_with_values_in_HSE06_unless_they_name_another_method": ["Some of these results are doubtful; see the notes after them."], "band_gap_eV": {"HSE06": 5.77, "DD-r²SCAN": 6.95, "HISS": 6.62, "r²SCAN": 4.99}, "level_above_valence_band_eV": {"HSE06": 1.74, "DD-r²SCAN": 2.36, "HISS": 2.27, "r²SCAN": 1.22}, "distance_between_the_minima_u½Å": {"HSE06": 1.06, "DD-r²SCAN": 1.1, "HISS": 1.11, "r²SCAN": 0.99}, "longest_move_of_an_atom_Å": {"HSE06": 0.11, "DD-r²SCAN": 0.12, "HISS": 0.12, "r²SCAN": 0.1}, "part_of_each_relaxation_energy_from_ions_beyond_the_cell_eV": 0.21, "states": [{"charge": -1, "net_spin_μB": 1, "structure_in_HSE06": "One Al lies on a 4-fold site of Si, with 4 N at 1.82 to 1.91 Å. One B lies on a 4-fold site of Si, with 4 N at 1.59 to 1.63 Å. Those two atoms are 3.04 Å apart.", "relaxation_is_a_rough_one_from_an_extended_curve_in": "r²SCAN", "relaxation_energy_eV": {"HSE06": 0.81, "DD-r²SCAN": 0.93, "HISS": 0.98, "r²SCAN": 0.64}, "phonon_energy_meV": {"HSE06": 67, "DD-r²SCAN": 69, "HISS": 71, "r²SCAN": 64}, "Huang_Rhys_factor": {"HSE06": 11.0, "DD-r²SCAN": 12.0, "HISS": 13.0, "r²SCAN": 8.4}}, {"charge": -2, "net_spin_μB": 0, "structure_in_HSE06": "One Al lies on a 4-fold site of Si, with 4 N at 1.82 to 1.87 Å. One B lies on a 4-fold site of Si, with 4 N at 1.53 to 1.66 Å. Those two atoms are 2.87 Å apart.", "relaxation_energy_eV": {"HSE06": 0.94, "DD-r²SCAN": 1.04, "HISS": 1.07, "r²SCAN": 0.85}, "phonon_energy_meV": {"HSE06": 77, "DD-r²SCAN": 79, "HISS": 81, "r²SCAN": 77}, "Huang_Rhys_factor": {"HSE06": 11.0, "DD-r²SCAN": 12.0, "HISS": 12.0, "r²SCAN": 10.0}}], "electron_capture": {"reaction": "Al_Si–B_Si(-1) + e⁻ → Al_Si–B_Si(-2)", "centre": "repulsive", "energy_released_eV": {"HSE06": 4.02, "DD-r²SCAN": 4.59, "HISS": 4.36, "r²SCAN": 3.77}, "barrier_on_the_curves_eV": {"DD-r²SCAN": "over 2.5"}, "Marcus's_barrier_eV": {"HSE06": "over 2.5", "DD-r²SCAN": "over 2.5", "HISS": "over 2.5", "r²SCAN": "over 2.5"}, "emitted_light_eV": {"HSE06": 3.08, "DD-r²SCAN": 3.55, "HISS": 3.29, "r²SCAN": 2.92}, "its_width_at_0_K_eV": {"HSE06": 0.68, "DD-r²SCAN": 0.7, "HISS": 0.72, "r²SCAN": 0.66}, "absorbed_light_that_frees_the_carrier_eV": {"HSE06": 4.83, "DD-r²SCAN": 5.52, "HISS": 5.34}, "doubts_on_the_cross_section": "In HSE06 the capture releases over three times its relaxation energy, where one vibration gives far too little, and other routes usually take over. The coupling along the line is very weak, as it is where symmetry forbids it, so other vibrations, or a band just past the edge, may carry the capture.", "direct_multiphonon_cross_section_at_300_K_cm²": {"HSE06": "under 1e-24", "DD-r²SCAN": "under 1e-24", "HISS": "under 1e-24", "r²SCAN": "under 1e-24"}, "in_HSE06": {"coupling_eV_per_u½Å": 0.0004, "coupling_taken_at": "Al_Si–B_Si(-2)", "Sommerfeld_factor_at_300_K": 0.0019}}, "hole_capture": {"reaction": "Al_Si–B_Si(-2) + h⁺ → Al_Si–B_Si(-1)", "centre": "attractive", "energy_released_eV": {"HSE06": 1.74, "DD-r²SCAN": 2.36, "HISS": 2.27, "r²SCAN": 1.22}, "barrier_rests_on_an_extended_curve_in": "HSE06, DD-r²SCAN, HISS and r²SCAN", "Marcus's_barrier_eV": {"HSE06": 0.21, "DD-r²SCAN": 0.48, "HISS": 0.38, "r²SCAN": 0.08}, "emitted_light_eV": {"HSE06": 0.93, "DD-r²SCAN": 1.43, "HISS": 1.29}, "its_width_at_0_K_eV": {"HSE06": 0.58, "DD-r²SCAN": 0.64, "HISS": 0.66}, "absorbed_light_that_frees_the_carrier_eV": {"HSE06": 2.69, "DD-r²SCAN": 3.4, "HISS": 3.34, "r²SCAN": 2.06}, "doubts_on_the_cross_section": "An attractive centre often captures much faster through its hydrogen-like states.", "direct_multiphonon_cross_section_at_300_K_cm²": {"HSE06": 3.3e-15, "DD-r²SCAN": 3e-17, "HISS": 3e-16, "r²SCAN": 3.4e-14}, "its_range_among_the_hybrids_in_decades": 2.0, "in_HSE06": {"coupling_eV_per_u½Å": 0.055, "coupling_taken_at": "Al_Si–B_Si(-1)", "Sommerfeld_factor_at_300_K": 41.0, "coefficient_at_300_K_cm³_per_s": 3.8e-08, "cross_section_cm²": {"150 K": 5.6e-15, "450 K": 3.1e-15}, "its_activation_energy_near_300_K_eV": -0.01}}, "agreement_between_methods": {"the_level_lies": {"in the gap's lower half": "HSE06, DD-r²SCAN, HISS and r²SCAN"}, "the_lower_barrier_on_the_curves_is": {"the hole's": "HSE06, DD-r²SCAN, HISS and r²SCAN"}, "the_electron's_capture_is": {"inverted": "HSE06, DD-r²SCAN, HISS and r²SCAN"}, "the_hole's_capture_is": {"inverted": "HSE06, DD-r²SCAN, HISS and r²SCAN"}, "range_of_λ_among_the_hybrids_as_percent_of_its_mean": 16}, "atoms_in_HSE06": {"orbital_that_takes_the_carrier": "By Löwdin's projections at x = 0.5 and one k-point, which can make like atoms differ, it has 64% on N4 (mostly p), 6% on N9 (mostly p) and 6% on N8 (mostly p), and 2% on the half of the atoms that is furthest from the defect.", "bonds_and_near_distances_that_change_most_Å_from_-1_to_-2": ["Si1–N4 1.782 → 1.674", "N4–B1 1.628 → 1.526", "N4–Al1 1.906 → 1.816", "N3–B1 1.604 → 1.656", "N2–B1 1.591 → 1.632", "N1–B1 1.591 → 1.631"], "columns": "atom | place at x = 0, in Å from the defect's middle | move to x = 1, in Å | moments at x = 0 and 1, in μB | Bader charges likewise", "nearest_atoms": ["Al1 | -1.51 0.19 0.00 | 0.09 -0.04 0.00 | 0.02 0.00 | 2.51 2.51", "B1 | 1.51 -0.19 0.00 | -0.09 -0.06 0.00 | 0.02 0.00 | 2.26 2.26", "N1 | 2.23 -0.64 1.35 | 0.00 -0.01 0.02 | 0.03 0.00 | -2.31 -2.32", "N2 | 2.23 -0.64 -1.34 | 0.00 -0.01 -0.02 | 0.03 0.00 | -2.31 -2.32", "N3 | 1.25 1.39 0.00 | -0.02 0.00 0.00 | 0.00 0.00 | -2.33 -2.32", "N4 | 0.05 -0.91 0.00 | 0.00 -0.01 0.00 | 0.67 0.00 | -1.73 -2.35", "N5 | -1.57 1.15 -1.55 | 0.00 -0.01 0.00 | 0.01 0.00 | -2.41 -2.41", "N6 | -1.57 1.15 1.55 | 0.00 -0.01 0.00 | 0.01 0.00 | -2.41 -2.41", "N7 | -2.97 -0.93 0.00 | 0.01 0.01 0.00 | 0.00 0.00 | -2.40 -2.40", "Si1 | -0.31 -2.66 0.01 | 0.01 0.10 0.00 | 0.04 0.00 | 3.17 3.17"]}, "curves_in_HSE06": {"columns": "x | Q in u½Å | the cell's energy in eV above its own minimum, of Al_Si–B_Si(-1) | of Al_Si–B_Si(-2). Brackets mark a point that the curve leaves out, as one charge's electrons are changing their state there or before it, and a dash one that wasn't obtained.", "points": ["-2.18 | -2.31 | 2.585 | 6.287", "-1.57 | -1.67 | 1.388 | 4.314", "-1.01 | -1.08 | 0.591 | 2.757", "-0.48 | -0.51 | 0.136 | 1.556", "0.00 | 0.00 | 0.000 | 0.738", "0.25 | 0.27 | 0.038 | 0.424", "0.50 | 0.53 | 0.152 | 0.192", "0.75 | 0.80 | 0.342 | 0.049", "1.00 | 1.06 | 0.604 | 0.000", "1.43 | 1.51 | (1.138) | 0.150", "1.84 | 1.96 | – | 0.615", "2.25 | 2.40 | – | 1.417", "2.67 | 2.84 | – | 2.620"]}, "host_crystal": {"primitive_cell_Å": ["0.0000 0.0000 -2.9061", "3.8027 -6.5865 0.0000", "-7.6055 0.0000 0.0000"], "supercell_matrix": [[0, 2, 1], [0, 1, -1], [-4, -1, 0]], "nearest_image_Å": 13.2, "means_over_directions_in_r²SCAN": {"optical_permittivity": 4.02, "static_permittivity": 7.75, "mean_longitudinal_optical_phonon_meV": 130}, "masses_of_one_band_and_valley_in_HSE06": {"electron": {"density_of_states": 0.71, "harmonic_mean": 0.47}, "hole": {"density_of_states": 1.0, "harmonic_mean": 0.96}}}, "notes_on_the_results": {"notes_with_values_in_HSE06_unless_they_name_another_method": ["In the search for starts this pair at -2 lay above its separated parts at every Fermi level, so there it isn't bound, and would last only while they can't move."]}, "run_times": ["HSE06 relaxation and search for lower electronic states in our DFT code, 3 runs (168 atoms): 18 to 21 s each on one H100.", "HSE06 in our DFT code: both charges' relaxations, the points of both curves, and the searches for lower electronic states (168 atoms): 134 s on one H100.", "HSE06 relaxation of the perfect supercell, and band edges in the primitive cell, in our DFT code (168 atoms): 27 s on one H200.", "HSE06 electron–phonon couplings with the band edges in our DFT code (168 atoms): 103 s on one H100.", "DD-r²SCAN in our DFT code: both charges' relaxations, the points of both curves, and the searches for lower electronic states (168 atoms): 147 s on one H100.", "DD-r²SCAN relaxation of the perfect supercell, and band edges in the primitive cell, in our DFT code (168 atoms): 17 s on one H200.", "HISS in our DFT code: both charges' relaxations, the points of both curves, and the searches for lower electronic states (168 atoms): 201 s on one H100.", "HISS relaxation of the perfect supercell, and band edges in the primitive cell, in our DFT code (168 atoms): 37 s on one H200.", "r²SCAN in our DFT code: both charges' relaxations, the points of both curves, and the searches for lower electronic states (168 atoms): 483 s on 32 vCPUs (AMD EPYC 9755).", "r²SCAN relaxation of the perfect supercell, and band edges in the primitive cell, in our DFT code (168 atoms): 12 s on 32 vCPUs (AMD EPYC)."]}